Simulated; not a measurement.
{"formula": "AgBr2Cl6", "space_group": "C2/c", "property": "relaxed structure and formation energy", "method": {"name": "r²SCAN+rVV10", "program": "dft", "known_error": "On layered crystals in our tests, it missed measured formation enthalpies by 0.08 eV per atom and volumes by 1.9% on average. Its competing phases and elements may have used any of our builds. Put on one zero, their energies agreed within 0.13 meV per atom in nine of ten, but about one magnetic run in fifty ended in another state."}, "notes": ["The hull is built from a list of measured and predicted phases of these elements, in the same method. Most of those were relaxed by a learned potential and then loosely by DFT, which in a few left the potential's cell as it was.", "In our tests the cohesive energies of 22 transition metals missed by 0.4 eV per atom on average, and a compound carries its elements' errors in proportion.", "A label such as Cl1 counts that element's sites, in the structure's order.", "The formation energy is relative to fcc Ag, solid Br₂ and Cl₂ molecules.", "Its gap is called direct or indirect in the zone of the magnetic cell, which is twice as large as the crystal's primitive cell and folds its bands.", "Without a U, the gap in r²SCAN+rVV10 of a compound with moments on an open d shell can be several times too narrow.", "r²SCAN+rVV10 can choose the wrong magnetic order, or give one to a crystal that really has none."], "caution": "Some of these results are doubtful; see the notes after them.", "structure": {"cell": {"a": 9.6, "b": 11.534, "c": 10.062, "beta": 90.22}, "sites": [["Ag", "4e", 0, 0.2746, 0.25], ["Br", "8f", 0.2435, -0.0251, 0.7563], ["Cl", "8f", 0.0895, 0.1261, 0.404], ["Cl", "8f", 0.1055, 0.4253, 0.392], ["Cl", "8f", 0.2444, 0.1813, 0.9348]], "relaxed_in": "r²SCAN+rVV10", "before_relaxation": {"source": "a calculated one from the Alexandria database", "space_group": "C2/c", "cell": {"a": 8.676, "b": 13.35, "c": 12.029, "beta": 97.24}, "sites": [["Ag", "4e", 0, 0.2347, 0.25], ["Br", "8f", 0.2449, 0.0169, 0.7584], ["Cl", "8f", 0.1448, 0.1078, 0.3748], ["Cl", "8f", 0.1591, 0.3632, 0.3635], ["Cl", "8f", 0.2446, 0.194, 0.9423]]}}, "values": {"formation_energy_eV_per_atom": -0.253, "energy_above_hull_meV_per_atom": 43, "cohesive_energy_eV_per_atom": 1.81, "band_gap_eV": 0.5, "gap_is_direct": true, "least_direct_gap_eV": 0.5, "density_g_per_cm3": 2.86, "volume_Å3_per_atom": 30.95, "magnetic_order": "antiferromagnetic", "kind_of_order_is_decided_in_this_method": true, "net_moment_μB_per_formula_unit": 0.0, "dimensions_of_bonding": 2, "is_polar": false, "nearest_neighbours_Å": {"Cl–Cl": 2.06, "Br–Cl": 2.38, "Ag–Cl": 2.46}, "neighbours": {"Ag": "6 Cl (4 at 2.46 and 2 at 3.13 Å) [AgCl₆ octahedron, uneven bonds, angles 82 to 102°]", "Br": "2 Cl at 2.38 and 2.40 Å (179° apart)", "Cl1": "1 Br at 2.40 Å and 1 Ag at 2.46 Å (Br–Cl–Ag 99°)", "Cl2": "1 Br at 2.38 Å and 1 Ag at 2.46 Å (Br–Cl–Ag 103°)", "Cl3": "1 Cl at 2.06 Å and 1 Ag at 3.13 Å (Cl–Cl–Ag 102°)"}, "lowest_mixture_of_other_formulas": [{"formula": "BrCl", "space_group": "Cmcm", "share_of_atoms": 0.444, "formation_energy_eV_per_atom": -0.132, "structure_is_from": "the Materials Project"}, {"formula": "Ag3Cl5", "space_group": "C2/m", "share_of_atoms": 0.296, "formation_energy_eV_per_atom": -0.621, "structure_is_by_analogy": true}, {"formula": "Cl2", "space_group": "Cmce", "share_of_atoms": 0.259, "formation_energy_eV_per_atom": -0.207, "structure_is_from": "the Materials Project"}], "energy_above_that_mixture_meV_per_atom": 43}, "notes_on_the_results": {"notes": ["DFT reaches this structure both by itself and after a learned potential has taken the relaxation's first steps. No distortion of lower symmetry was looked for, except any that an order of spins or orbitals brings, so the crystal may be unstable against one.", "The crystal's relaxation moved far from the starting structure.", "The strongest bonds, judged by their lengths, form layers and separate Cl₂ groups, and the shortest contact between those is Br–Cl at 2.98 Å."]}, "run_times": {"relaxation_and_ground_state": ["The learned potential PET-MAD, first guess at the structure, which DFT may not use (18 atoms): 11 s on 4 vCPUs (Intel Xeon).", "r²SCAN+rVV10 single point, 24 runs (spin-polarised): from 5 s (18 atoms, 18 k-points) to 33 s (36 atoms, 24 k-points, light settings) on 16 vCPUs, summing to 6.4 min.", "r²SCAN+rVV10 single point (18 atoms, 30 k-points, light settings): 18 s on 4 vCPUs (Intel Xeon).", "r²SCAN+rVV10 relaxation, 5 runs (spin-polarised): from 6 s (18 atoms, 18 k-points, 2 steps) to 1.8 min (36 atoms, 32 k-points, 5 steps) on 16 vCPUs, summing to 3.5 min.", "r²SCAN+rVV10 single point with band energies, 2 runs (36 atoms, 32 k-points, spin-polarised): 92 s (bands at 23 k-points) and 4.0 min (bands at 64 k-points) on 16 vCPUs (Intel Xeon).", "Together these used 4.1 vCPU-hours."]}}